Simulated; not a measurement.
{"formula": "C16H18Cu4I4N6", "space_group": "P-1", "property": "spin–orbit splittings at the band edges", "method": {"name": "r²SCAN with spin–orbit coupling", "program": "dft", "known_error": "In our tests on 11 semiconductors with no atom heavier than tellurium, r²SCAN's split-off energies were typically 5% under the measured ones (in Carrier and Wei, arXiv:cond-mat/0403409), while its gaps are usually too narrow, and its spin splittings have had only one test against measurement (Sakano et al., arXiv:1205.3005)."}, "notes": ["The bands, and so the gap, were made self-consistent with spin–orbit coupling, with no atom moved.", "The crystal has an inversion, which with time reversal keeps every level twofold, so no band's spins are split.", "Coordinates of k are in the reciprocal axes of the conventional cell.", "The remaining notes are on the crystal's structure and ground state.", "r²SCAN binds monovalent Cu in halides too weakly against divalent Cu and the metal, by 0.3 to 0.5 eV for each Cu atom in our tests against measurement. So it makes the real CuCl, CuBr and CuI unstable, and halides with less Cu too stable.", "r²SCAN+rVV10 puts Cu's and Ag's filled d levels too high, so such a compound's gap is typically 0.6 to 1.1 eV too narrow, and can close."], "structure": {"cell": {"a": 7.651, "b": 7.549, "c": 11.117, "alpha": 104.32, "beta": 104.78, "gamma": 96.83}, "sites": [["Cu", "2i", 0.0096, 0.4228, 0.0908], ["Cu", "2i", 0.1345, 0.7925, 0.209], ["C", "2i", 0.1565, 0.1192, 0.4471], ["C", "2i", 0.1765, 0.2811, 0.5537], ["C", "2i", 0.2189, 0.7431, 0.7435], ["C", "2i", 0.2787, 0.8704, 0.6678], ["C", "2i", 0.2931, 0.8353, 0.8856], ["C", "2i", 0.4353, 0.9891, 0.1473], ["C", "2i", 0.464, 0.9605, 0.9334], ["C", "2i", 0.4877, 0.9317, 0.7088], ["N", "2i", 0.1405, 0.9913, 0.36], ["N", "2i", 0.2017, 0.7955, 0.9649], ["N", "2i", 0.2742, 0.8722, 0.0969], ["H", "2i", 0.0693, 0.7004, 0.7168], ["H", "2i", 0.1644, 0.4011, 0.5157], ["H", "2i", 0.0717, 0.2619, 0.6027], ["H", "2i", 0.2158, 0.9933, 0.6853], ["H", "2i", 0.2305, 0.7985, 0.5638], ["H", "2i", 0.275, 0.6153, 0.7239], ["H", "2i", 0.3133, 0.3078, 0.6236], ["H", "2i", 0.4488, 0.1882, 0.3216], ["H", "2i", 0.4715, 0.9655, 0.338], ["I", "2i", 0.2128, 0.3296, 0.9268], ["I", "2i", 0.2804, 0.5415, 0.3122]], "relaxed_in": "r²SCAN+rVV10", "starting_structure": "a measured one from the Crystallography Open Database"}, "values": {"r²SCAN_gap_without_the_coupling_eV": 0.99, "r²SCAN_gap_with_the_coupling_eV": 0.94, "valence_top_at": "Γ", "conduction_bottom_at": "zone-boundary point k = (0.5, 0, 0)", "valence_spin_splitting_meV": 0, "valence_spin_splitting_coefficient_α_eV_Å": 0, "conduction_spin_splitting_meV": 0, "conduction_spin_splitting_coefficient_α_eV_Å": 0}, "ground_state": {"method": "r²SCAN+rVV10", "program": "dft", "energy_above_hull_meV_per_atom": 229, "magnetic_order": "none"}, "notes_on_the_results": {"notes": ["Without the coupling, neither edge is a threefold level that lies clear of the other bands, so no split-off energy is given."]}, "run_times": {"this_property": ["r²SCAN single point, 2 runs (48 atoms): 10 s (18 k-points) and 31 s (96 k-points) on 16 vCPUs (AMD EPYC).", "r²SCAN single point with band energies, 3 runs (48 atoms, 48 k-points): from 24 s (bands at 15 k-points) to 45 s (bands at 179 k-points) on 16 vCPUs (AMD EPYC), summing to 95 s.", "r²SCAN+SOC single point with band energies (48 atoms, 36 k-points, with a search for the band edges over many further k-points): 47 s on 16 vCPUs (AMD EPYC).", "Together these used 49 vCPU-minutes."]}}